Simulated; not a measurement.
{"material": "amorphous Nb₅₄Ta₄₆ oxide", "family": "optical oxide films and glasses", "design": {"base": "Nb", "second": "Ta", "second_percent": 46, "third": null, "third_percent": 0, "fourth": null, "fourth_percent": 0}, "nominal_atomic_percent": {"Nb": 15.43, "O": 71.43, "Ta": 13.14}, "method": "One cell of this glass, which learned potentials quenched from the melt and DFT then relaxed. One cell's values scatter about the glass's. Springs kept the hot anions from pairing. So fast a quench leaves more disorder than a real glass has, and the composition may really crystallise or unmix. VASP then calculated the cells in r²SCAN+rVV10 at one k-point, without spin. A cell counts as relaxed if no force is over 0.15 eV/Å. A learned potential proposes how the ions follow a strain or a field, and directions in which it slides are pinned. That can leave one cell's modulus a fifth too high. The moduli are Voigt's averages, an upper bound. Neighbours are counted within 1.32 times the cation's usual distance to its three nearest anions, and their means are over the cations. The mean bond length averages each kind of bond's median. The formation energy is from the elements' crystals and molecules, whose runs had their own cutoff and k-meshes, with no correction. The electrons' responses are plain r²SCAN's. The spectrum is of independent electrons on a finer mesh, with the empty bands raised by HSE06's shift. Tauc's line is fitted where α is 30,000 to 200,000 per cm, and no gap is given where it ends well below the cells' lowest transitions. The index is at 633 nm, from ε∞ in a finite field, with that spectrum's dispersion.", "check_against_measurements": {"summary": "Against measurements on dense films and bulk glasses of oxides and oxynitrides, this method's mean error, and its root-mean-square error in a change, were: density 1% low and 5% (45 cases); Young's modulus 18% low and 21% (29 cases); index 1% high and 3% (34 cases); dielectric constant κ 3% low and 37% (76 cases); Tauc gap 13% low and 23% (31 cases, and 1 with no value). Over amorphous materials of all sorts, they were 1% high and 2% for 50 bond lengths, and 1% high and 13% for 53 coordination numbers. No formation energy or thermal conductivity was compared.", "properties": {"density": {"bar": "met", "least_change_taken_as_resolved": "12%"}, "Young's modulus": {"bar": "missed, with an error in a change of 21% (23% among films), against a bar of 11% and 64% for predicting no change", "least_change_taken_as_resolved": "26%"}, "refractive index": {"bar": "missed, with an error in a change of 4.1% among films, against a bar of 3.5% and 19% for predicting no change", "least_change_taken_as_resolved": "7%"}, "dielectric constant κ": {"bar": "missed, with an error in a change of 37% (45% among films), against a bar of 15% and 90% for predicting no change", "least_change_taken_as_resolved": "57%"}, "Tauc gap": {"bar": "missed, with an error in a change of 23%, against a bar of 9% and 39% for predicting no change", "least_change_taken_as_resolved": "26%"}, "mean bond length": {"bar": "missed, with an error in a change of 2.7% among films, against a bar of 2% and 22% for predicting no change", "least_change_taken_as_resolved": "4%"}, "mean coordination number": {"bar": "missed, with an error in a change of 13% (15% among films), against a bar of 10% and 69% for predicting no change", "least_change_taken_as_resolved": "17%"}}}, "atoms_in_the_cell": {"Nb": 15, "O": 70, "Ta": 13}, "density_g_per_cm3": 5.299, "youngs_modulus_gpa": 66.702, "mean_coordination": 5.536, "mean_bond_length_angstrom": 1.961, "formation_energy_ev_per_atom": -2.91, "static_dielectric_constant": 17.371, "refractive_index": 2.054, "tauc_gap_ev": 4.267, "bulk_modulus_gpa": 51.451, "shear_modulus_gpa": 25.976, "electronic_dielectric_constant": 4.019, "hse06_gap_between_levels_at_gamma_ev": 4.324, "failures": [], "structure_from_the_learned_potential": {"cubic_cell_side_angstrom": 11.56, "positions_angstrom": {"Nb": [[5.175, 1.546, 9.653], [8.411, 5.576, 0.012], [10.866, 2.155, 10.157], [6.62, 8.284, 2.212], [8.114, 1.952, 0.101], [9.498, 6.59, 3.17], [11.45, 4.187, 1.581], [0.387, 5.925, 6.102], [0.752, 2.651, 4.428], [8.228, 9.984, 4.301], [1.225, 7.583, 2.236], [2.752, 3.417, 0.301], [1.783, 6.134, 9.396], [6.903, 10.107, 10.646], [4.925, 7.366, 9.7]], "O": [[3.637, 8.796, 10.263], [7.461, 5.466, 10.01], [2.598, 3.087, 4.67], [5.516, 11.263, 10.272], [2.309, 4.77, 10.569], [6.389, 4.386, 6.428], [1.56, 10.136, 8.901], [7.269, 10.881, 5.863], [7.697, 6.841, 1.147], [11.381, 9.668, 11.243], [0.928, 5.451, 7.964], [10.323, 9.564, 4.395], [7.019, 2.637, 3.77], [8.902, 2.293, 10.002], [8.093, 11.468, 0.009], [7.751, 10.57, 8.938], [1.102, 0.788, 4.034], [10.377, 0.928, 0.077], [2.063, 5.664, 5.307], [7.986, 3.86, 0.57], [11.194, 0.407, 9.132], [9.673, 10.779, 7.28], [11.268, 10.908, 2.162], [3.432, 4.129, 1.901], [3.589, 0.983, 8.816], [2.228, 11.283, 11.033], [8.998, 9.221, 11.106], [8.671, 8.734, 5.89], [6.496, 8.432, 9.861], [0.76, 5.734, 1.191], [6.301, 1.164, 8.119], [10.188, 8.476, 8.396], [1.27, 2.134, 10.116], [9.929, 6.557, 10.765], [3.9, 2.223, 11.153], [7.838, 5.545, 3.831], [8.599, 1.688, 1.972], [5.456, 3.453, 9.104], [1.061, 4.219, 3.213], [0.116, 3.94, 5.755], [3.231, 6.813, 8.625], [1.247, 2.757, 1.117], [8.979, 0.298, 4.278], [10.162, 5.472, 6.899], [1.413, 9.105, 3.517], [8.759, 3.479, 5.216], [4.854, 6.285, 11.031], [10.855, 7.662, 2.209], [1.325, 1.03, 7.346], [8.838, 10.222, 2.21], [10.663, 2.819, 3.145], [5.249, 7.384, 2.668], [10.816, 3.703, 11.342], [0.137, 10.694, 6.01], [9.018, 1.525, 7.233], [0.208, 7.811, 6.307], [10.785, 1.797, 5.566], [9.759, 5.218, 1.824], [4.911, 4.737, 4.136], [5.738, 6.333, 8.225], [1.964, 8.45, 0.844], [0.819, 7.662, 10.051], [6.371, 1.911, 11.208], [8.308, 8.051, 3.427], [6.566, 9.768, 3.544], [2.534, 6.496, 2.981], [8.368, 4.035, 7.998], [10.722, 6.2, 4.433], [6.216, 9.393, 0.742], [10.918, 2.752, 8.213]], "Ta": [[6.722, 4.296, 4.593], [1.78, 0.514, 9.138], [9.812, 3.636, 6.848], [10.986, 0.696, 7.146], [9.858, 10.69, 0.756], [6.609, 4.684, 8.348], [0.333, 10.581, 3.878], [8.93, 2.055, 3.758], [7.751, 0.13, 7.458], [1.966, 9.513, 10.676], [3.034, 4.764, 3.751], [10.374, 9.146, 6.471], [10.411, 8.277, 10.203]]}}, "structure_relaxed_by_dft": {"cubic_cell_side_angstrom": 11.51, "positions_angstrom": {"Nb": [[5.129, 1.531, 9.622], [8.361, 5.547, 0.044], [10.809, 2.092, 10.132], [6.559, 8.248, 2.216], [8.065, 1.957, 0.153], [9.495, 6.611, 3.138], [11.385, 4.156, 1.572], [0.417, 5.913, 6.05], [0.792, 2.646, 4.403], [8.14, 9.897, 4.345], [1.224, 7.536, 2.2], [2.75, 3.393, 0.294], [1.763, 6.097, 9.352], [6.895, 10.055, 10.612], [4.888, 7.378, 9.635]], "O": [[3.611, 8.804, 10.177], [7.364, 5.423, 10.026], [2.637, 3.077, 4.662], [5.495, 11.204, 10.206], [2.328, 4.761, 10.541], [6.401, 4.335, 6.41], [1.514, 10.09, 8.839], [7.165, 10.741, 5.913], [7.681, 6.843, 1.16], [11.321, 9.627, 11.228], [0.893, 5.408, 7.929], [10.271, 9.532, 4.397], [7.056, 2.596, 3.747], [8.842, 2.254, 9.983], [8.054, 11.424, 0.065], [7.803, 10.618, 8.966], [1.148, 0.791, 3.997], [10.388, 0.892, 0.059], [2.087, 5.637, 5.276], [7.928, 3.833, 0.647], [11.112, 0.393, 9.055], [9.611, 10.772, 7.175], [11.18, 10.885, 2.19], [3.47, 4.089, 1.876], [3.572, 0.96, 8.716], [2.195, 11.274, 10.954], [8.936, 9.166, 11.103], [8.661, 8.634, 5.899], [6.488, 8.417, 9.763], [0.732, 5.731, 1.193], [6.26, 1.17, 8.082], [10.149, 8.495, 8.387], [1.25, 2.136, 10.02], [9.864, 6.495, 10.707], [3.852, 2.158, 11.08], [7.855, 5.527, 3.818], [8.693, 1.623, 1.983], [5.393, 3.438, 9.076], [1.128, 4.189, 3.167], [0.132, 3.879, 5.753], [3.196, 6.786, 8.563], [1.23, 2.737, 1.082], [8.832, 0.252, 4.305], [10.104, 5.519, 6.794], [1.401, 9.047, 3.494], [8.761, 3.486, 5.202], [4.808, 6.316, 10.984], [10.771, 7.689, 2.123], [1.293, 1.066, 7.259], [8.742, 10.123, 2.247], [10.663, 2.863, 3.116], [5.204, 7.304, 2.641], [10.728, 3.68, 11.305], [0.172, 10.64, 5.989], [8.937, 1.57, 7.138], [0.263, 7.786, 6.317], [10.69, 1.715, 5.387], [9.712, 5.211, 1.822], [4.939, 4.712, 4.102], [5.694, 6.316, 8.163], [1.996, 8.41, 0.828], [0.812, 7.638, 10.017], [6.328, 1.887, 11.19], [8.243, 8.003, 3.451], [6.472, 9.689, 3.587], [2.532, 6.474, 2.957], [8.361, 4.09, 8.039], [10.803, 6.194, 4.34], [6.162, 9.354, 0.739], [10.856, 2.715, 8.14]], "Ta": [[6.745, 4.268, 4.565], [1.763, 0.516, 9.046], [9.747, 3.683, 6.853], [10.904, 0.744, 7.069], [9.775, 10.62, 0.811], [6.552, 4.677, 8.327], [0.353, 10.534, 3.886], [8.958, 2.017, 3.796], [7.709, 0.145, 7.431], [1.929, 9.492, 10.628], [3.063, 4.736, 3.711], [10.363, 9.108, 6.464], [10.366, 8.228, 10.187]]}}, "run_times": ["melt and quench on the learned potential PET-MAD-S 1.6 (with VASP's single points, to correct its pressure), 6 runs (98 atoms): 6,419 to 8,596 s each on 4 vCPUs (AMD EPYC).", "r²SCAN+rVV10 relaxation in VASP, 6 runs (98 atoms): 441 to 1,581 s each on 16 vCPUs (AMD EPYC).", "r²SCAN response to a field in VASP, 4 runs (98 atoms): 1,328 to 3,802 s each on 16 vCPUs (AMD EPYC, Intel Xeon).", "r²SCAN response to a field in VASP (again, by damped steps, as the Born charges had missed their sum rule), 2 runs (98 atoms): 6,136 to 6,689 s each on 16 vCPUs (AMD EPYC).", "r²SCAN+rVV10 force constants in VASP, 4 runs (98 atoms): 572 to 1,196 s each on 16 vCPUs (AMD EPYC, Intel Xeon).", "r²SCAN+rVV10 elastic constants in VASP, 6 runs (98 atoms): 820 to 1,947 s each on 16 vCPUs (AMD EPYC, Intel Xeon).", "HSE06 levels in VASP, 4 runs (98 atoms): 222 to 351 s each on 16 vCPUs (AMD EPYC, Intel Xeon).", "r²SCAN optical spectrum in VASP, 4 runs (98 atoms): 706 to 1,105 s each on 16 vCPUs (AMD EPYC, Intel Xeon)."]}